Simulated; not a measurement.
{"formula": "PtCu3", "space_group": "Pm-3m", "property": "relaxed structure and ground state", "method": {"name": "RPBE", "program": "dft", "in_general": "The crystal is relaxed with density functional theory in a plane-wave PAW code, using RPBE, a GGA functional, with spin. DFT starts from a learned potential's guess (PET-MAD or PET-OMat) where that lies near the starting structure, and from the starting structure too where the guess goes far. A few collinear magnetic orders are tried wherever a moment survives, and the relaxation keeps the starting symmetry unless such an order lowers it. All this is at 0 K, for perfectly ordered crystals, without zero-point energy, spin–orbit coupling, a Hubbard U or long-range dispersion forces."}, "values": {"volume_Å3_per_atom": 13.32, "density_g_per_cm3": 12.02, "formation_energy_eV_per_atom": -0.142, "band_gap_eV": 0.0, "magnetic_order": "none"}, "structure": {"cell": {"a": 3.763}, "sites": [["Pt", "1a", 0, 0, 0], ["Cu", "3c", 0, 0.5, 0.5]], "relaxed_in": "RPBE", "starting_structure": "a calculated one from the Materials Project", "before_relaxation": {"space_group": "Pm-3m", "cell": {"a": 3.683}, "sites": [["Pt", "1a", 0, 0, 0], ["Cu", "3c", 0, 0.5, 0.5]]}}, "notes_on_the_results": {"notes": ["Relaxed PtCu₃: space group Pm-3m, 4 atoms in the primitive cell, 13.32 Å³ per atom, 12.02 g/cm³", "Neighbours: Pt has 12 Cu at 2.66 Å [cuboctahedron]. Cu has 4 Pt at 2.66 Å and 8 Cu at 2.66 Å [cuboctahedron]. The shortest Pt–Pt distance is 3.76 Å.", "Formation energy: −0.142 eV per atom, from fcc Pt (space group Fm-3m) and fcc Cu (space group Fm-3m).", "Magnetism: no moments. No lower state came from starting with parallel spins.", "Band gap (RPBE): none, so it is a metal. The density of states at the Fermi level, averaged over about 0.1 eV, is 0.43 per eV per atom."]}, "run_times": {"this_calculation": ["RPBE single point, 4 runs (4 atoms): from 3 s (686 k-points, light settings) to 4 s (686 k-points, spin-polarised, light settings) on 4 vCPUs (AMD EPYC), summing to 15 s.", "RPBE relaxation, 2 runs (4 atoms): 5 s (686 k-points, 5 steps) and 8 s (4,000 k-points, 4 steps) on 4 vCPUs (AMD EPYC).", "RPBE single point with band energies (4 atoms, 864 k-points, bands at 146 k-points): 5 s on 4 vCPUs (AMD EPYC).", "Together these used 2.2 vCPU-minutes."]}}